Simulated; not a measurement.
{"material": "amorphous Hf₀.₉Zn₀.₁O₁.₃₈N₀.₃₅ on GaN", "family": "amorphous insulators on GaN and silicon carbide", "design": {"channel": "GaN", "host": "Hf", "guest": "Zn", "share": 0.1, "nitrogen": 0.2}, "what": "one periodic stack of amorphous Hf₀.₉Zn₀.₁O₁.₃₈N₀.₃₅ and GaN(0001), with two interfaces", "formula": "Ga120Hf36Zn4H18N136O61", "method": "Quenched from the melt with the learned potential PET-MAD, and partly relaxed in r²SCAN with the channel's inner planes held. The barriers use this stack's line-up, HSE06 edges for the channel, and dielectric-dependent PBE0 edges for the vibrating glass. The channel is two mirrored halves, whose backs are capped with hydrogen and face each other across a gap.", "check_against_measurements": {"summary": "Barriers for holes were compared with 18 photoemission values from three groups, mostly of simple oxides on GaN. A change of insulator within one group's values was 0.63 eV off, against 1.03 eV for predicting no change, but among the metal oxides alone it was hardly better than predicting no change. Barriers for electrons failed the same check (1.6 eV off, no better than no change), and oxynitrides, the interface's own dipole and the other properties are unchecked.", "properties": {"barrier for holes": {"bar": "missed, with an error in a change of 0.63 eV, where 0.5 was allowed and predicting no change gives 1.03", "least_change_taken_as_resolved": "0.65 eV"}}, "failed": {"barrier for electrons": "an error in a change of 1.63 eV, against a bar of 0.50 and 1.60 for predicting no change"}}, "known_limit": "Against 12 measured cases on GaN and SiC, ten of this method's conduction edges were within about 0.8 eV, as often high as low. MgO's was about 3 eV too low, and that of an oxide of Al and Ti 1.5 eV too high. So a change in the barrier for electrons between insulators was no better than predicting none.", "caveats": ["By our own rule, a cell is partly crystallised if its cations' strongest Bragg peak is over half a perfect crystal's. Glassy ones have 0.15 to 0.4 of it, and some lie between.", "The hybrid's gaps of these glasses can miss those of real films by about 2 eV either way. Silica's is 9.9 eV against a measured 8.9 (Afanas'ev and Stesmans, 2000), and MgO's barriers on GaN are 2.3 eV for holes and 0.1 for electrons, against a measured 1.2 and 2.8 (Supardan and colleagues, 2019)."], "against_photoemission": "This very pair wasn't compared. In the check's HfO₂ on GaN, the barrier for holes is 0.31 eV above the median of 2 series of measurements (whose values span 1.3 eV). Nitrogen moves the valence edge, and this design may miss by another amount.", "quench_ps": 13.8, "partly_crystallised": false, "strongest_bragg_peak_of_the_cations": 0.352, "barriers_ev": {"electrons": 1.49, "holes": 0.063}, "r2scan_gap_at_one_k_point_ev": 1.725, "largest_force_left_ev_angstrom": 0.053, "structure_from_learned_potential": {"lattice_angstrom": [[9.567, 5.524, 0.0], [-9.567, 5.524, 0.0], [0.0, 0.0, 44.514]], "sites_fractional": [["Ga", 0.0003, 0.4972, 0.6303], ["Ga", 0.1661, 0.8315, 0.6294], ["Ga", 0.0006, 0.9996, 0.6303], ["Ga", 0.1687, 0.3333, 0.6306], ["Ga", 0.3347, 0.6669, 0.631], ["Ga", 0.3368, 0.169, 0.6286], ["Ga", 0.5018, 0.5026, 0.6286], ["Ga", 0.6669, 0.8327, 0.6334], ["Ga", 0.4996, 0.0013, 0.6298], ["Ga", 0.6681, 0.3371, 0.6282], ["Ga", 0.8292, 0.663, 0.6325], ["Ga", 0.8318, 0.1673, 0.6309], ["N", 0.1667, 0.6653, 0.6162], ["N", 0.3329, 0.9985, 0.6155], ["N", 0.1664, 0.1667, 0.6162], ["N", 0.3324, 0.4994, 0.6158], ["N", 0.5016, 0.8348, 0.6165], ["N", 0.5012, 0.3354, 0.6148], ["N", 0.6671, 0.6695, 0.6156], ["N", 0.8338, 0.0013, 0.6174], ["N", 0.6666, 0.1677, 0.6159], ["N", 0.8369, 0.5018, 0.616], ["N", 0.998, 0.8308, 0.6166], ["N", 0.0006, 0.3307, 0.6163], ["Ga", 0.167, 0.6665, 0.5721], ["Ga", 0.3334, 0.9994, 0.5716], ["Ga", 0.1661, 0.1667, 0.572], ["Ga", 0.3331, 0.5, 0.5719], ["Ga", 0.5008, 0.8333, 0.5725], ["Ga", 0.5002, 0.3338, 0.5712], ["Ga", 0.6673, 0.6679, 0.5722], ["Ga", 0.8329, 0.9996, 0.5727], ["Ga", 0.6668, 0.1665, 0.5718], ["Ga", 0.8344, 0.5012, 0.572], ["Ga", 0.9992, 0.8325, 0.5724], ["Ga", 0.0, 0.3328, 0.5721], ["N", 0.0, 0.5, 0.5576], ["N", 0.1667, 0.8333, 0.5576], ["N", 0.0, 0.0, 0.5576], ["N", 0.1667, 0.3333, 0.5576], ["N", 0.3333, 0.6667, 0.5576], ["N", 0.3333, 0.1667, 0.5576], ["N", 0.5, 0.5, 0.5576], ["N", 0.6667, 0.8333, 0.5576], ["N", 0.5, 0.0, 0.5576], ["N", 0.6667, 0.3333, 0.5576], ["N", 0.8333, 0.6667, 0.5576], ["N", 0.8333, 0.1667, 0.5576], ["Ga", 0.0, 0.5, 0.5136], ["Ga", 0.1667, 0.8333, 0.5136], ["Ga", 0.0, 0.0, 0.5136], ["Ga", 0.1667, 0.3333, 0.5136], ["Ga", 0.3333, 0.6667, 0.5136], ["Ga", 0.3333, 0.1667, 0.5136], ["Ga", 0.5, 0.5, 0.5136], ["Ga", 0.6667, 0.8333, 0.5136], ["Ga", 0.5, 0.0, 0.5136], ["Ga", 0.6667, 0.3333, 0.5136], ["Ga", 0.8333, 0.6667, 0.5136], ["Ga", 0.8333, 0.1667, 0.5136], ["N", 0.1667, 0.6667, 0.4992], ["N", 0.3333, 1.0, 0.4992], ["N", 0.1667, 0.1667, 0.4992], ["N", 0.3333, 0.5, 0.4992], ["N", 0.5, 0.8333, 0.4992], ["N", 0.5, 0.3333, 0.4992], ["N", 0.6667, 0.6667, 0.4992], ["N", 0.8333, 1.0, 0.4992], ["N", 0.6667, 0.1667, 0.4992], ["N", 0.8333, 0.5, 0.4992], ["N", 0.0, 0.8333, 0.4992], ["N", 1.0, 0.3333, 0.4992], ["Ga", 0.1667, 0.6667, 0.4553], ["Ga", 0.3333, 1.0, 0.4553], ["Ga", 0.1667, 0.1667, 0.4553], ["Ga", 0.3333, 0.5, 0.4553], ["Ga", 0.5, 0.8333, 0.4553], ["Ga", 0.5, 0.3333, 0.4553], ["Ga", 0.6667, 0.6667, 0.4553], ["Ga", 0.8333, 1.0, 0.4553], ["Ga", 0.6667, 0.1667, 0.4553], ["Ga", 0.8333, 0.5, 0.4553], ["Ga", 0.0, 0.8333, 0.4553], ["Ga", 1.0, 0.3333, 0.4553], ["N", 0.0, 0.5, 0.4409], ["N", 0.1667, 0.8333, 0.4409], ["N", 0.0, 0.0, 0.4409], ["N", 0.1667, 0.3333, 0.4409], ["N", 0.3333, 0.6667, 0.4409], ["N", 0.3333, 0.1667, 0.4409], ["N", 0.5, 0.5, 0.4409], ["N", 0.6667, 0.8333, 0.4409], ["N", 0.5, 0.0, 0.4409], ["N", 0.6667, 0.3333, 0.4409], ["N", 0.8333, 0.6667, 0.4409], ["N", 0.8333, 0.1667, 0.4409], ["Ga", 0.0, 0.5, 0.3969], ["Ga", 0.1667, 0.8333, 0.3969], ["Ga", 0.0, 0.0, 0.3969], ["Ga", 0.1667, 0.3333, 0.3969], ["Ga", 0.3333, 0.6667, 0.3969], ["Ga", 0.3333, 0.1667, 0.3969], ["Ga", 0.5, 0.5, 0.3969], ["Ga", 0.6667, 0.8333, 0.3969], ["Ga", 0.5, 0.0, 0.3969], ["Ga", 0.6667, 0.3333, 0.3969], ["Ga", 0.8333, 0.6667, 0.3969], ["Ga", 0.8333, 0.1667, 0.3969], ["N", 0.1667, 0.6667, 0.3825], ["N", 0.3333, 1.0, 0.3825], ["N", 0.1667, 0.1667, 0.3825], ["N", 0.3333, 0.5, 0.3825], ["N", 0.5, 0.8333, 0.3825], ["N", 0.5, 0.3333, 0.3825], ["N", 0.6667, 0.6667, 0.3825], ["N", 0.8333, 1.0, 0.3825], ["N", 0.6667, 0.1667, 0.3825], ["N", 0.8333, 0.5, 0.3825], ["N", 0.0, 0.8333, 0.3825], ["N", 1.0, 0.3333, 0.3825], ["H", 0.3333, 1.0, 0.3596], ["H", 0.1667, 0.1667, 0.3596], ["H", 0.3333, 0.5, 0.3596], ["H", 0.5, 0.8333, 0.3596], ["H", 0.6667, 0.6667, 0.3596], ["H", 0.6667, 0.1667, 0.3596], ["H", 0.8333, 0.5, 0.3596], ["H", 0.0, 0.8333, 0.3596], ["H", 1.0, 0.3333, 0.3596], ["Ga", 0.997, 0.5018, 0.0016], ["Ga", 0.1666, 0.8335, 0.9963], ["Ga", 0.0061, 0.005, 0.9992], ["Ga", 0.1651, 0.3332, 0.0023], ["Ga", 0.3318, 0.6693, 0.0009], ["Ga", 0.3332, 0.1659, 0.0016], ["Ga", 0.5, 0.4977, 0.0091], ["Ga", 0.6627, 0.8313, 0.9988], ["Ga", 0.5011, 0.0077, 0.9968], ["Ga", 0.6702, 0.3363, 0.0018], ["Ga", 0.836, 0.6692, 0.9988], ["Ga", 0.8341, 0.1642, 0.9986], ["N", 0.1652, 0.6676, 0.0144], ["N", 0.332, 0.9984, 0.0136], ["N", 0.1687, 0.1688, 0.0156], ["N", 0.3341, 0.5018, 0.015], ["N", 0.5001, 0.8389, 0.0131], ["N", 0.5006, 0.3317, 0.0162], ["N", 0.6674, 0.6671, 0.014], ["N", 0.8331, 0.9962, 0.013], ["N", 0.6699, 0.1684, 0.0138], ["N", 0.8325, 0.5044, 0.0154], ["N", 0.001, 0.8353, 0.0135], ["N", 0.9977, 0.3332, 0.0148], ["Ga", 0.1661, 0.6676, 0.0582], ["Ga", 0.333, 0.9983, 0.0576], ["Ga", 0.1664, 0.166, 0.0589], ["Ga", 0.3316, 0.5004, 0.0597], ["Ga", 0.5006, 0.8353, 0.0576], ["Ga", 0.5, 0.331, 0.0601], ["Ga", 0.6697, 0.6693, 0.0591], ["Ga", 0.834, 0.9999, 0.0575], ["Ga", 0.6671, 0.1658, 0.0579], ["Ga", 0.8335, 0.5011, 0.0588], ["Ga", 0.0012, 0.834, 0.0575], ["Ga", 0.9986, 0.3329, 0.0585], ["N", 0.0, 0.5, 0.0727], ["N", 0.1667, 0.8333, 0.0727], ["N", 0.0, 0.0, 0.0727], ["N", 0.1667, 0.3333, 0.0727], ["N", 0.3333, 0.6667, 0.0727], ["N", 0.3333, 0.1667, 0.0727], ["N", 0.5, 0.5, 0.0727], ["N", 0.6667, 0.8333, 0.0727], ["N", 0.5, 0.0, 0.0727], ["N", 0.6667, 0.3333, 0.0727], ["N", 0.8333, 0.6667, 0.0727], ["N", 0.8333, 0.1667, 0.0727], ["Ga", 0.0, 0.5, 0.1167], ["Ga", 0.1667, 0.8333, 0.1167], ["Ga", 0.0, 0.0, 0.1167], ["Ga", 0.1667, 0.3333, 0.1167], ["Ga", 0.3333, 0.6667, 0.1167], ["Ga", 0.3333, 0.1667, 0.1167], ["Ga", 0.5, 0.5, 0.1167], ["Ga", 0.6667, 0.8333, 0.1167], ["Ga", 0.5, 0.0, 0.1167], ["Ga", 0.6667, 0.3333, 0.1167], ["Ga", 0.8333, 0.6667, 0.1167], ["Ga", 0.8333, 0.1667, 0.1167], ["N", 0.1667, 0.6667, 0.1311], ["N", 0.3333, 1.0, 0.1311], ["N", 0.1667, 0.1667, 0.1311], ["N", 0.3333, 0.5, 0.1311], ["N", 0.5, 0.8333, 0.1311], ["N", 0.5, 0.3333, 0.1311], ["N", 0.6667, 0.6667, 0.1311], ["N", 0.8333, 1.0, 0.1311], ["N", 0.6667, 0.1667, 0.1311], ["N", 0.8333, 0.5, 0.1311], ["N", 0.0, 0.8333, 0.1311], ["N", 1.0, 0.3333, 0.1311], ["Ga", 0.1667, 0.6667, 0.175], ["Ga", 0.3333, 1.0, 0.175], ["Ga", 0.1667, 0.1667, 0.175], ["Ga", 0.3333, 0.5, 0.175], ["Ga", 0.5, 0.8333, 0.175], ["Ga", 0.5, 0.3333, 0.175], ["Ga", 0.6667, 0.6667, 0.175], ["Ga", 0.8333, 1.0, 0.175], ["Ga", 0.6667, 0.1667, 0.175], ["Ga", 0.8333, 0.5, 0.175], ["Ga", 0.0, 0.8333, 0.175], ["Ga", 1.0, 0.3333, 0.175], ["N", 0.0, 0.5, 0.1894], ["N", 0.1667, 0.8333, 0.1894], ["N", 0.0, 0.0, 0.1894], ["N", 0.1667, 0.3333, 0.1894], ["N", 0.3333, 0.6667, 0.1894], ["N", 0.3333, 0.1667, 0.1894], ["N", 0.5, 0.5, 0.1894], ["N", 0.6667, 0.8333, 0.1894], ["N", 0.5, 0.0, 0.1894], ["N", 0.6667, 0.3333, 0.1894], ["N", 0.8333, 0.6667, 0.1894], ["N", 0.8333, 0.1667, 0.1894], ["Ga", 0.0, 0.5, 0.2334], ["Ga", 0.1667, 0.8333, 0.2334], ["Ga", 0.0, 0.0, 0.2334], ["Ga", 0.1667, 0.3333, 0.2334], ["Ga", 0.3333, 0.6667, 0.2334], ["Ga", 0.3333, 0.1667, 0.2334], ["Ga", 0.5, 0.5, 0.2334], ["Ga", 0.6667, 0.8333, 0.2334], ["Ga", 0.5, 0.0, 0.2334], ["Ga", 0.6667, 0.3333, 0.2334], ["Ga", 0.8333, 0.6667, 0.2334], ["Ga", 0.8333, 0.1667, 0.2334], ["N", 0.1667, 0.6667, 0.2478], ["N", 0.3333, 1.0, 0.2478], ["N", 0.1667, 0.1667, 0.2478], ["N", 0.3333, 0.5, 0.2478], ["N", 0.5, 0.8333, 0.2478], ["N", 0.5, 0.3333, 0.2478], ["N", 0.6667, 0.6667, 0.2478], ["N", 0.8333, 1.0, 0.2478], ["N", 0.6667, 0.1667, 0.2478], ["N", 0.8333, 0.5, 0.2478], ["N", 0.0, 0.8333, 0.2478], ["N", 1.0, 0.3333, 0.2478], ["H", 0.3333, 1.0, 0.2707], ["H", 0.1667, 0.1667, 0.2707], ["H", 0.3333, 0.5, 0.2707], ["H", 0.5, 0.8333, 0.2707], ["H", 0.6667, 0.6667, 0.2707], ["H", 0.6667, 0.1667, 0.2707], ["H", 0.8333, 0.5, 0.2707], ["H", 0.0, 0.8333, 0.2707], ["H", 1.0, 0.3333, 0.2707], ["O", 0.6594, 0.3619, 0.961], ["Hf", 0.1901, 0.0109, 0.6929], ["Hf", 0.7355, 0.5487, 0.8197], ["Zn", 0.7671, 0.9813, 0.9345], ["Hf", 0.7966, 0.0879, 0.7508], ["O", 0.8325, 0.2794, 0.7283], ["O", 0.7643, 0.0049, 0.7925], ["O", 0.8294, 0.3234, 0.9143], ["O", 0.1321, 0.014, 0.9028], ["O", 0.8608, 0.9767, 0.8453], ["O", 0.4522, 0.4382, 0.7266], ["Hf", 0.745, 0.3398, 0.763], ["O", 0.3746, 0.4336, 0.9228], ["O", 0.3823, 0.9618, 0.8389], ["Hf", 0.2453, 0.9049, 0.8017], ["Hf", 0.2883, 0.0377, 0.8734], ["Hf", 0.7221, 0.257, 0.8745], ["N", 0.6027, 0.3043, 0.7283], ["O", 0.1726, 0.3396, 0.674], ["Hf", 0.5409, 0.1869, 0.8175], ["O", 0.8098, 0.7179, 0.7893], ["O", 0.2738, 0.857, 0.8916], ["O", 0.4913, 0.4896, 0.6707], ["O", 0.3632, 0.2177, 0.9028], ["N", 0.245, 0.5331, 0.789], ["Hf", 0.8304, 0.8192, 0.696], ["O", 0.8155, 0.9171, 0.7401], ["O", 0.9648, 0.4809, 0.9606], ["O", 0.6408, 0.8028, 0.9575], ["O", 0.9183, 0.3038, 0.7898], ["N", 0.6429, 0.3898, 0.9007], ["Hf", 0.423, 0.2812, 0.7535], ["O", 0.176, 0.4947, 0.7205], ["Hf", 0.0623, 0.5172, 0.7991], ["O", 0.4088, 0.8791, 0.7858], ["N", 0.2457, 0.1292, 0.7326], ["O", 0.3515, 0.3524, 0.7916], ["O", 0.4723, 0.6855, 0.7265], ["O", 0.9922, 0.1752, 0.7301], ["O", 0.5192, 0.1042, 0.8932], ["Hf", 0.0049, 0.8441, 0.9324], ["O", 0.1539, 0.3244, 0.9612], ["Hf", 0.6574, 0.1895, 0.6968], ["Hf", 0.1325, 0.4213, 0.8683], ["Hf", 0.4047, 0.5379, 0.8131], ["N", 0.5279, 0.7178, 0.7877], ["N", 0.1224, 0.5239, 0.9076], ["O", 0.8527, 0.1548, 0.9573], ["Hf", 0.9489, 0.7032, 0.7549], ["O", 0.6412, 0.1528, 0.7805], ["N", 0.6482, 0.0932, 0.8407], ["Zn", 0.0525, 0.6324, 0.8753], ["Hf", 0.4898, 0.4336, 0.8835], ["O", 0.3585, 0.1073, 0.7893], ["O", 0.5996, 0.3681, 0.7884], ["Hf", 0.5074, 0.8425, 0.6956], ["N", 0.6747, 0.8438, 0.6761], ["N", 0.7971, 0.647, 0.674], ["O", 0.0721, 0.2444, 0.9064], ["O", 0.0687, 0.8897, 0.7788], ["Hf", 0.8088, 0.4943, 0.93], ["Zn", 0.0113, 0.0789, 0.8793], ["Hf", 0.2097, 0.2095, 0.9326], ["Hf", 0.946, 0.8918, 0.8163], ["N", 0.0964, 0.5619, 0.8423], ["N", 0.0322, 0.0943, 0.7937], ["O", 0.3264, 0.6533, 0.9597], ["O", 0.1722, 0.8321, 0.6727], ["O", 0.8305, 0.1995, 0.6732], ["N", 0.3396, 0.6685, 0.6736], ["O", 0.8298, 0.7231, 0.8472], ["Hf", 0.1567, 0.6654, 0.6975], ["O", 0.3136, 0.7984, 0.7244], ["O", 0.1404, 0.7115, 0.7794], ["O", 0.6617, 0.3409, 0.6702], ["N", 0.1058, 0.2344, 0.8463], ["O", 0.5609, 0.5154, 0.8374], ["O", 0.7477, 0.6452, 0.7316], ["Hf", 0.0524, 0.0431, 0.7502], ["O", 0.9104, 0.2882, 0.8597], ["O", 0.0148, 0.8669, 0.7231], ["O", 0.5439, 0.7996, 0.8482], ["O", 0.9934, 0.5999, 0.726], ["Hf", 0.0044, 0.3465, 0.9359], ["N", 0.6036, 0.6352, 0.8981], ["Hf", 0.638, 0.4827, 0.6981], ["O", 0.4201, 0.7548, 0.908], ["Hf", 0.7223, 0.8095, 0.8749], ["O", 0.8399, 0.6722, 0.9567], ["O", 0.6279, 0.0163, 0.7248], ["O", 0.5154, 0.0162, 0.6727], ["Hf", 0.3485, 0.508, 0.6979], ["O", 0.8691, 0.9027, 0.9071], ["Hf", 0.4856, 0.6464, 0.9312], ["Hf", 0.0099, 0.326, 0.6987], ["O", 0.332, 0.1558, 0.6692], ["O", 0.7087, 0.3668, 0.8394], ["O", 0.4003, 0.2177, 0.8459], ["Hf", 0.4918, 0.9158, 0.8772], ["O", 0.5111, 0.0562, 0.9569], ["N", 0.142, 0.969, 0.8363], ["O", 0.9574, 0.6686, 0.9053], ["O", 0.3346, 0.4889, 0.8572], ["Hf", 0.9074, 0.1676, 0.8238], ["Hf", 0.5122, 0.2086, 0.9331], ["Hf", 0.5755, 0.9131, 0.8104], ["O", 0.0099, 0.9848, 0.6732], ["Hf", 0.3501, 0.7007, 0.7614], ["O", 0.0203, 0.4883, 0.6721], ["Hf", 0.2182, 0.1873, 0.8187], ["Hf", 0.232, 0.716, 0.9282], ["N", 0.1551, 0.818, 0.9544], ["Zn", 0.662, 0.7273, 0.759], ["O", 0.6759, 0.9589, 0.8955], ["O", 0.8733, 0.5256, 0.7851], ["O", 0.0481, 0.024, 0.9579], ["O", 0.354, 0.1999, 0.9605]]}, "structure_after_r2scan": {"lattice_angstrom": [[9.567, 5.524, 0.0], [-9.567, 5.524, 0.0], [0.0, 0.0, 44.514]], "sites_fractional": [["Ga", 0.0012, 0.4974, 0.6304], ["Ga", 0.1666, 0.8317, 0.6293], ["Ga", 0.0011, 0.9992, 0.6302], ["Ga", 0.1689, 0.333, 0.6309], ["Ga", 0.3353, 0.6668, 0.6311], ["Ga", 0.3368, 0.1684, 0.6285], ["Ga", 0.502, 0.5023, 0.6285], ["Ga", 0.6678, 0.8328, 0.6331], ["Ga", 0.5003, 0.0012, 0.6299], ["Ga", 0.6685, 0.3366, 0.6284], ["Ga", 0.8293, 0.6629, 0.6324], ["Ga", 0.8328, 0.1681, 0.631], ["N", 0.1673, 0.6655, 0.6161], ["N", 0.3336, 0.9983, 0.6153], ["N", 0.1667, 0.1667, 0.6161], ["N", 0.3326, 0.4989, 0.6158], ["N", 0.5023, 0.8351, 0.6164], ["N", 0.5017, 0.3352, 0.6148], ["N", 0.667, 0.6689, 0.6154], ["N", 0.8349, 0.002, 0.6172], ["N", 0.6673, 0.1678, 0.6158], ["N", 0.8372, 0.5012, 0.6159], ["N", 0.9986, 0.831, 0.6164], ["N", 0.0016, 0.3313, 0.6162], ["Ga", 0.167, 0.6664, 0.5722], ["Ga", 0.3336, 0.9994, 0.5717], ["Ga", 0.1661, 0.1668, 0.5721], ["Ga", 0.333, 0.4999, 0.5721], ["Ga", 0.5008, 0.8334, 0.5726], ["Ga", 0.5003, 0.3339, 0.5714], ["Ga", 0.6672, 0.6678, 0.5722], ["Ga", 0.833, 0.9999, 0.5728], ["Ga", 0.6668, 0.1665, 0.572], ["Ga", 0.8345, 0.5012, 0.5722], ["Ga", 0.9992, 0.8325, 0.5724], ["Ga", 0.0003, 0.3329, 0.5723], ["N", 0.0, 0.5, 0.5576], ["N", 0.1667, 0.8333, 0.5576], ["N", 0.0, 0.0, 0.5576], ["N", 0.1667, 0.3333, 0.5576], ["N", 0.3333, 0.6667, 0.5576], ["N", 0.3333, 0.1667, 0.5576], ["N", 0.5, 0.5, 0.5576], ["N", 0.6667, 0.8333, 0.5576], ["N", 0.5, 0.0, 0.5576], ["N", 0.6667, 0.3333, 0.5576], ["N", 0.8333, 0.6667, 0.5576], ["N", 0.8333, 0.1667, 0.5576], ["Ga", 0.0, 0.5, 0.5136], ["Ga", 0.1667, 0.8333, 0.5136], ["Ga", 0.0, 0.0, 0.5136], ["Ga", 0.1667, 0.3333, 0.5136], ["Ga", 0.3333, 0.6667, 0.5136], ["Ga", 0.3333, 0.1667, 0.5136], ["Ga", 0.5, 0.5, 0.5136], ["Ga", 0.6667, 0.8333, 0.5136], ["Ga", 0.5, 0.0, 0.5136], ["Ga", 0.6667, 0.3333, 0.5136], ["Ga", 0.8333, 0.6667, 0.5136], ["Ga", 0.8333, 0.1667, 0.5136], ["N", 0.1667, 0.6667, 0.4992], ["N", 0.3333, 1.0, 0.4992], ["N", 0.1667, 0.1667, 0.4992], ["N", 0.3333, 0.5, 0.4992], ["N", 0.5, 0.8333, 0.4992], ["N", 0.5, 0.3333, 0.4992], ["N", 0.6667, 0.6667, 0.4992], ["N", 0.8333, 1.0, 0.4992], ["N", 0.6667, 0.1667, 0.4992], ["N", 0.8333, 0.5, 0.4992], ["N", 0.0, 0.8333, 0.4992], ["N", 1.0, 0.3333, 0.4992], ["Ga", 0.1667, 0.6667, 0.4553], ["Ga", 0.3333, 1.0, 0.4553], ["Ga", 0.1667, 0.1667, 0.4553], ["Ga", 0.3333, 0.5, 0.4553], ["Ga", 0.5, 0.8333, 0.4553], ["Ga", 0.5, 0.3333, 0.4553], ["Ga", 0.6667, 0.6667, 0.4553], ["Ga", 0.8333, 1.0, 0.4553], ["Ga", 0.6667, 0.1667, 0.4553], ["Ga", 0.8333, 0.5, 0.4553], ["Ga", 0.0, 0.8333, 0.4553], ["Ga", 1.0, 0.3333, 0.4553], ["N", 0.0, 0.5, 0.4409], ["N", 0.1667, 0.8333, 0.4409], ["N", 0.0, 0.0, 0.4409], ["N", 0.1667, 0.3333, 0.4409], ["N", 0.3333, 0.6667, 0.4409], ["N", 0.3333, 0.1667, 0.4409], ["N", 0.5, 0.5, 0.4409], ["N", 0.6667, 0.8333, 0.4409], ["N", 0.5, 0.0, 0.4409], ["N", 0.6667, 0.3333, 0.4409], ["N", 0.8333, 0.6667, 0.4409], ["N", 0.8333, 0.1667, 0.4409], ["Ga", 0.0, 0.5, 0.3969], ["Ga", 0.1667, 0.8333, 0.3969], ["Ga", 0.0, 0.0, 0.3969], ["Ga", 0.1667, 0.3333, 0.3969], ["Ga", 0.3333, 0.6667, 0.3969], ["Ga", 0.3333, 0.1667, 0.3969], ["Ga", 0.5, 0.5, 0.3969], ["Ga", 0.6667, 0.8333, 0.3969], ["Ga", 0.5, 0.0, 0.3969], ["Ga", 0.6667, 0.3333, 0.3969], ["Ga", 0.8333, 0.6667, 0.3969], ["Ga", 0.8333, 0.1667, 0.3969], ["N", 0.1667, 0.6667, 0.3825], ["N", 0.3333, 1.0, 0.3825], ["N", 0.1667, 0.1667, 0.3825], ["N", 0.3333, 0.5, 0.3825], ["N", 0.5, 0.8333, 0.3825], ["N", 0.5, 0.3333, 0.3825], ["N", 0.6667, 0.6667, 0.3825], ["N", 0.8333, 1.0, 0.3825], ["N", 0.6667, 0.1667, 0.3825], ["N", 0.8333, 0.5, 0.3825], ["N", 0.0, 0.8333, 0.3825], ["N", 1.0, 0.3333, 0.3825], ["H", 0.3333, 1.0, 0.3596], ["H", 0.1667, 0.1667, 0.3596], ["H", 0.3333, 0.5, 0.3596], ["H", 0.5, 0.8333, 0.3596], ["H", 0.6667, 0.6667, 0.3596], ["H", 0.6667, 0.1667, 0.3596], ["H", 0.8333, 0.5, 0.3596], ["H", 0.0, 0.8333, 0.3596], ["H", 1.0, 0.3333, 0.3596], ["Ga", 0.9968, 0.5011, 0.0012], ["Ga", 0.1662, 0.833, 0.9958], ["Ga", 0.0051, 0.004, 0.9989], ["Ga", 0.1644, 0.3326, 0.0019], ["Ga", 0.331, 0.6692, 0.0004], ["Ga", 0.3322, 0.1654, 0.0012], ["Ga", 0.4997, 0.4972, 0.0086], ["Ga", 0.6616, 0.8305, 0.9986], ["Ga", 0.5002, 0.0078, 0.9967], ["Ga", 0.6696, 0.3361, 0.0013], ["Ga", 0.8354, 0.6687, 0.9986], ["Ga", 0.8332, 0.1632, 0.9984], ["N", 0.1648, 0.6671, 0.0144], ["N", 0.3315, 0.9986, 0.0136], ["N", 0.168, 0.1684, 0.0154], ["N", 0.3336, 0.5016, 0.0148], ["N", 0.4993, 0.8386, 0.0131], ["N", 0.5001, 0.3311, 0.016], ["N", 0.667, 0.6668, 0.0141], ["N", 0.8322, 0.9956, 0.013], ["N", 0.6697, 0.1686, 0.0137], ["N", 0.8321, 0.5039, 0.0152], ["N", 0.0005, 0.8347, 0.0134], ["N", 0.9971, 0.3323, 0.0147], ["Ga", 0.166, 0.6676, 0.0579], ["Ga", 0.3328, 0.9983, 0.0574], ["Ga", 0.1664, 0.166, 0.0587], ["Ga", 0.3314, 0.5004, 0.0593], ["Ga", 0.5002, 0.8353, 0.0573], ["Ga", 0.4999, 0.3309, 0.0598], ["Ga", 0.6697, 0.6693, 0.0588], ["Ga", 0.8338, 0.9998, 0.0573], ["Ga", 0.667, 0.1659, 0.0576], ["Ga", 0.8334, 0.5011, 0.0585], ["Ga", 0.0012, 0.8339, 0.0572], ["Ga", 0.9984, 0.3328, 0.0582], ["N", 0.0, 0.5, 0.0727], ["N", 0.1667, 0.8333, 0.0727], ["N", 0.0, 0.0, 0.0727], ["N", 0.1667, 0.3333, 0.0727], ["N", 0.3333, 0.6667, 0.0727], ["N", 0.3333, 0.1667, 0.0727], ["N", 0.5, 0.5, 0.0727], ["N", 0.6667, 0.8333, 0.0727], ["N", 0.5, 0.0, 0.0727], ["N", 0.6667, 0.3333, 0.0727], ["N", 0.8333, 0.6667, 0.0727], ["N", 0.8333, 0.1667, 0.0727], ["Ga", 0.0, 0.5, 0.1167], ["Ga", 0.1667, 0.8333, 0.1167], ["Ga", 0.0, 0.0, 0.1167], ["Ga", 0.1667, 0.3333, 0.1167], ["Ga", 0.3333, 0.6667, 0.1167], ["Ga", 0.3333, 0.1667, 0.1167], ["Ga", 0.5, 0.5, 0.1167], ["Ga", 0.6667, 0.8333, 0.1167], ["Ga", 0.5, 0.0, 0.1167], ["Ga", 0.6667, 0.3333, 0.1167], ["Ga", 0.8333, 0.6667, 0.1167], ["Ga", 0.8333, 0.1667, 0.1167], ["N", 0.1667, 0.6667, 0.1311], ["N", 0.3333, 1.0, 0.1311], ["N", 0.1667, 0.1667, 0.1311], ["N", 0.3333, 0.5, 0.1311], ["N", 0.5, 0.8333, 0.1311], ["N", 0.5, 0.3333, 0.1311], ["N", 0.6667, 0.6667, 0.1311], ["N", 0.8333, 1.0, 0.1311], ["N", 0.6667, 0.1667, 0.1311], ["N", 0.8333, 0.5, 0.1311], ["N", 0.0, 0.8333, 0.1311], ["N", 1.0, 0.3333, 0.1311], ["Ga", 0.1667, 0.6667, 0.175], ["Ga", 0.3333, 1.0, 0.175], ["Ga", 0.1667, 0.1667, 0.175], ["Ga", 0.3333, 0.5, 0.175], ["Ga", 0.5, 0.8333, 0.175], ["Ga", 0.5, 0.3333, 0.175], ["Ga", 0.6667, 0.6667, 0.175], ["Ga", 0.8333, 1.0, 0.175], ["Ga", 0.6667, 0.1667, 0.175], ["Ga", 0.8333, 0.5, 0.175], ["Ga", 0.0, 0.8333, 0.175], ["Ga", 1.0, 0.3333, 0.175], ["N", 0.0, 0.5, 0.1894], ["N", 0.1667, 0.8333, 0.1894], ["N", 0.0, 0.0, 0.1894], ["N", 0.1667, 0.3333, 0.1894], ["N", 0.3333, 0.6667, 0.1894], ["N", 0.3333, 0.1667, 0.1894], ["N", 0.5, 0.5, 0.1894], ["N", 0.6667, 0.8333, 0.1894], ["N", 0.5, 0.0, 0.1894], ["N", 0.6667, 0.3333, 0.1894], ["N", 0.8333, 0.6667, 0.1894], ["N", 0.8333, 0.1667, 0.1894], ["Ga", 0.0, 0.5, 0.2334], ["Ga", 0.1667, 0.8333, 0.2334], ["Ga", 0.0, 0.0, 0.2334], ["Ga", 0.1667, 0.3333, 0.2334], ["Ga", 0.3333, 0.6667, 0.2334], ["Ga", 0.3333, 0.1667, 0.2334], ["Ga", 0.5, 0.5, 0.2334], ["Ga", 0.6667, 0.8333, 0.2334], ["Ga", 0.5, 0.0, 0.2334], ["Ga", 0.6667, 0.3333, 0.2334], ["Ga", 0.8333, 0.6667, 0.2334], ["Ga", 0.8333, 0.1667, 0.2334], ["N", 0.1667, 0.6667, 0.2478], ["N", 0.3333, 1.0, 0.2478], ["N", 0.1667, 0.1667, 0.2478], ["N", 0.3333, 0.5, 0.2478], ["N", 0.5, 0.8333, 0.2478], ["N", 0.5, 0.3333, 0.2478], ["N", 0.6667, 0.6667, 0.2478], ["N", 0.8333, 1.0, 0.2478], ["N", 0.6667, 0.1667, 0.2478], ["N", 0.8333, 0.5, 0.2478], ["N", 0.0, 0.8333, 0.2478], ["N", 1.0, 0.3333, 0.2478], ["H", 0.3333, 1.0, 0.2707], ["H", 0.1667, 0.1667, 0.2707], ["H", 0.3333, 0.5, 0.2707], ["H", 0.5, 0.8333, 0.2707], ["H", 0.6667, 0.6667, 0.2707], ["H", 0.6667, 0.1667, 0.2707], ["H", 0.8333, 0.5, 0.2707], ["H", 0.0, 0.8333, 0.2707], ["H", 1.0, 0.3333, 0.2707], ["O", 0.6566, 0.3614, 0.9607], ["Hf", 0.1894, 0.0083, 0.6931], ["Hf", 0.7339, 0.5448, 0.8197], ["Zn", 0.7646, 0.9784, 0.9342], ["Hf", 0.7974, 0.0878, 0.751], ["O", 0.8316, 0.2785, 0.7282], ["O", 0.7617, 0.0016, 0.7925], ["O", 0.8257, 0.3209, 0.9147], ["O", 0.1299, 0.0119, 0.9027], ["O", 0.858, 0.9734, 0.845], ["O", 0.4518, 0.4358, 0.7263], ["Hf", 0.7433, 0.3366, 0.7632], ["O", 0.3727, 0.4315, 0.9228], ["O", 0.3816, 0.9612, 0.8385], ["Hf", 0.2443, 0.9038, 0.8013], ["Hf", 0.2852, 0.0343, 0.873], ["Hf", 0.7212, 0.2542, 0.8744], ["N", 0.602, 0.302, 0.7282], ["O", 0.1718, 0.3394, 0.6739], ["Hf", 0.5387, 0.1834, 0.8175], ["O", 0.8077, 0.7135, 0.7891], ["O", 0.2696, 0.8529, 0.8908], ["O", 0.4906, 0.4897, 0.6703], ["O", 0.3613, 0.216, 0.9025], ["N", 0.2426, 0.5297, 0.7882], ["Hf", 0.8305, 0.8178, 0.6959], ["O", 0.8149, 0.9158, 0.7399], ["O", 0.9642, 0.4787, 0.9605], ["O", 0.6373, 0.7988, 0.9576], ["O", 0.9155, 0.2998, 0.7894], ["N", 0.6417, 0.3875, 0.9002], ["Hf", 0.4224, 0.2793, 0.7535], ["O", 0.1768, 0.4956, 0.7204], ["Hf", 0.06, 0.5148, 0.7985], ["O", 0.4074, 0.8769, 0.7858], ["N", 0.2453, 0.1272, 0.7325], ["O", 0.349, 0.3503, 0.791], ["O", 0.4724, 0.6849, 0.7263], ["O", 0.9923, 0.1745, 0.7297], ["O", 0.5169, 0.1013, 0.8933], ["Hf", 0.0023, 0.8423, 0.9322], ["O", 0.1511, 0.3221, 0.9611], ["Hf", 0.658, 0.1882, 0.6969], ["Hf", 0.1303, 0.4197, 0.868], ["Hf", 0.4011, 0.5349, 0.813], ["N", 0.524, 0.7147, 0.7874], ["N", 0.1181, 0.5207, 0.9072], ["O", 0.8499, 0.1514, 0.9572], ["Hf", 0.9485, 0.7019, 0.7546], ["O", 0.639, 0.149, 0.7804], ["N", 0.6473, 0.0897, 0.8407], ["Zn", 0.0509, 0.6309, 0.8748], ["Hf", 0.4871, 0.4308, 0.883], ["O", 0.3573, 0.1051, 0.7888], ["O", 0.5984, 0.365, 0.7882], ["Hf", 0.5103, 0.8426, 0.6957], ["N", 0.6763, 0.8437, 0.6756], ["N", 0.7968, 0.6455, 0.6737], ["O", 0.0706, 0.2434, 0.9062], ["O", 0.0664, 0.8867, 0.7787], ["Hf", 0.8065, 0.4929, 0.9296], ["Zn", 0.0079, 0.0765, 0.8791], ["Hf", 0.2079, 0.2082, 0.9321], ["Hf", 0.9435, 0.8886, 0.8163], ["N", 0.0942, 0.5591, 0.8415], ["N", 0.0295, 0.0923, 0.7936], ["O", 0.3232, 0.6518, 0.9595], ["O", 0.1714, 0.8296, 0.6721], ["O", 0.8325, 0.2013, 0.6728], ["N", 0.3409, 0.6687, 0.6734], ["O", 0.8268, 0.7199, 0.847], ["Hf", 0.1579, 0.6661, 0.6974], ["O", 0.3143, 0.8008, 0.724], ["O", 0.1404, 0.7095, 0.7788], ["O", 0.6613, 0.3393, 0.6701], ["N", 0.1032, 0.233, 0.8459], ["O", 0.5585, 0.511, 0.8367], ["O", 0.7472, 0.6438, 0.7308], ["Hf", 0.0517, 0.0424, 0.7502], ["O", 0.909, 0.2861, 0.8598], ["O", 0.0156, 0.8664, 0.7229], ["O", 0.5444, 0.7974, 0.8485], ["O", 0.9941, 0.5987, 0.7258], ["Hf", 0.001, 0.3434, 0.9356], ["N", 0.601, 0.6323, 0.8979], ["Hf", 0.6366, 0.48, 0.6979], ["O", 0.417, 0.7513, 0.9075], ["Hf", 0.7201, 0.8066, 0.8746], ["O", 0.8381, 0.6709, 0.9567], ["O", 0.6296, 0.0161, 0.7246], ["O", 0.517, 0.015, 0.6723], ["Hf", 0.3485, 0.5067, 0.6981], ["O", 0.8661, 0.9007, 0.9072], ["Hf", 0.4827, 0.6437, 0.9308], ["Hf", 0.0097, 0.327, 0.6992], ["O", 0.3291, 0.1518, 0.6689], ["O", 0.7067, 0.3626, 0.8391], ["O", 0.3973, 0.215, 0.8455], ["Hf", 0.4903, 0.914, 0.877], ["O", 0.5095, 0.0558, 0.9571], ["N", 0.14, 0.9668, 0.8359], ["O", 0.9552, 0.6682, 0.9051], ["O", 0.3327, 0.4869, 0.8572], ["Hf", 0.9033, 0.164, 0.8238], ["Hf", 0.5101, 0.2071, 0.9328], ["Hf", 0.5736, 0.909, 0.8103], ["O", 0.0091, 0.9814, 0.6727], ["Hf", 0.3471, 0.6989, 0.7612], ["O", 0.0222, 0.4895, 0.6718], ["Hf", 0.2163, 0.1864, 0.8183], ["Hf", 0.2294, 0.7132, 0.9275], ["N", 0.1534, 0.8161, 0.9541], ["Zn", 0.66, 0.7234, 0.7589], ["O", 0.674, 0.9578, 0.8954], ["O", 0.8725, 0.5234, 0.7846], ["O", 0.0455, 0.0211, 0.958], ["O", 0.3515, 0.1988, 0.9604]]}, "definitions": "The barrier for holes is the channel's valence edge less the insulator's, and that for electrons is the insulator's conduction edge less the channel's. By our own rule, the glass's valence edge passes over one filled level for every 20 anions, which in oxides usually puts it 0.2 to 0.7 eV under the highest, and with nitrogen can put it further. Its conduction edge passes over up to as many empty levels that are spread over fewer than ten atoms.", "run_times": ["r²SCAN and HSE06 on the channel's crystal (4 atoms): 11 s on 16 vCPUs (Intel Xeon).", "melt, quench and vibrations of the glass with PET-MAD, 6 runs (109 atoms): 1,835 to 1,954 s each on 4 vCPUs (AMD EPYC).", "r²SCAN relaxation of the glass in the DFT code, 6 runs (109 atoms): 480 to 856 s each on 16 vCPUs (Intel Xeon).", "levels of the glass in the DFT code, once with HSE06 and twice with dielectric-dependent PBE0, 6 runs (109 atoms): 718 to 1,868 s each on 16 vCPUs (Intel Xeon).", "melt and quench of the insulator on the channel with PET-MAD, 10 runs (285 atoms): 658 to 2,030 s each on 16 vCPUs (AMD EPYC, Intel Xeon).", "r²SCAN relaxation of the stack in the DFT code, 10 runs (375 atoms): 601 to 1,968 s each on 16 vCPUs (Intel Xeon)."]}